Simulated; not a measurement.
{"series": "Core levels of the products of the adsorption of compounds of Ti on bare NiSi(010), in the setting Pnma, whose b is the shortest axis", "what_changes": "the ligands", "about": "These values are gathered from the members' own records, and the series may have further members that aren't given here. A pair of members is compared in the methods that have both. The methods disagree on it if two put it in opposite orders, each by more than any stated margin, and it's otherwise too close to tell if one is within that margin. Signs are counted likewise. A percentage is null where the mean size is within the margin. Agreement between methods doesn't show that they're right.", "quantities": [{"quantity": "Ti 2p3/2 binding energy from the Fermi level, in eV", "methods_and_checks": ["Plane-wave PAW DFT in VASP 6.6.1, as the difference of total energies with and without a core hole, corrected on a surface for the hole's periodic images. Each functional takes the same structure, which r²SCAN+rVV10 in our DFT code relaxed, mostly from a learned potential's proposal. Each element's binding energies are tied to one measured line, so the functionals' agreement on their size shows little, and it's their changes between members that test them. The runs have a frozen core, and on our test molecules r²SCAN's 2p shifts of Al, Si, P and S were on average 6 to 7% larger than all-electron PySCF's, by up to 0.6 eV, and some metals' were off by as large a share or more. A small shift whose initial- and final-state parts nearly cancel can be off by a larger one. A member with unlike atoms of an element gives the sort that its note names. Unless the quantity names an element, that atom can be of another element from one member to the next, as the one that binds comes first. Outside metals each face has its own zero, its vacuum level, so a change of binding energy between faces includes that of their potentials, and spectra wouldn't show it as it stands. Members can differ in their site and coverage, and their own records have the known errors."], "members": [{"member": "TiCl4", "note": "2p3/2 of Ti in Cl3Ti, bonded to 3 Cl, and to 3 Si and 4 Ni of the surface; its own record has a doubt; its sort is unchecked against measurements. The runs have no spin, and for such a Ti cases with and without spin compare poorly.", "RPBE": 454.5, "PBEsol": 454.5}, {"member": "TiBr4", "note": "2p3/2 of Ti in Br3Ti, bonded to 3 Br, and to 3 Ni and Si of the surface; its own record has a doubt; its sort is unchecked against measurements. The runs have no spin, and for such a Ti cases with and without spin compare poorly.", "RPBE": 454.77, "PBEsol": 454.76}, {"member": "TiI4", "note": "The runs have no spin, and for such a Ti cases with and without spin compare poorly.", "RPBE": 454.17, "PBEsol": 454.15}]}, {"quantity": "shift of the named atom's line from the free molecule's, in eV", "methods_and_checks": ["Plane-wave PAW DFT in VASP 6.6.1, as the difference of total energies with and without a core hole, corrected on a surface for the hole's periodic images. Each functional takes the same structure, which r²SCAN+rVV10 in our DFT code relaxed, mostly from a learned potential's proposal. Each element's binding energies are tied to one measured line, so the functionals' agreement on their size shows little, and it's their changes between members that test them. The runs have a frozen core, and on our test molecules r²SCAN's 2p shifts of Al, Si, P and S were on average 6 to 7% larger than all-electron PySCF's, by up to 0.6 eV, and some metals' were off by as large a share or more. A small shift whose initial- and final-state parts nearly cancel can be off by a larger one. A member with unlike atoms of an element gives the sort that its note names. Unless the quantity names an element, that atom can be of another element from one member to the next, as the one that binds comes first. Outside metals each face has its own zero, its vacuum level, so a change of binding energy between faces includes that of their potentials, and spectra wouldn't show it as it stands. Members can differ in their site and coverage, and their own records have the known errors."], "members": [{"member": "TiCl4", "note": "2p3/2 of Ti in Cl3Ti, bonded to 3 Cl, and to 3 Si and 4 Ni of the surface; counted from free TiCl4's Ti bonded to 4 Cl; its own record has a doubt; its sort is unchecked against measurements. The runs have no spin, and for such a Ti cases with and without spin compare poorly.", "RPBE": -5.56, "PBEsol": -5.32}, {"member": "TiBr4", "note": "2p3/2 of Ti in Br3Ti, bonded to 3 Br, and to 3 Ni and Si of the surface; counted from free TiBr4's Ti bonded to 4 Br; its own record has a doubt; its sort is unchecked against measurements. The runs have no spin, and for such a Ti cases with and without spin compare poorly.", "RPBE": -4.43, "PBEsol": -4.27}, {"member": "TiI4", "note": "The runs have no spin, and for such a Ti cases with and without spin compare poorly.", "RPBE": -4.07, "PBEsol": -3.94}]}, {"quantity": "shift from the substrate's own line, of a surface atom that the species has changed, in eV", "methods_and_checks": ["Plane-wave PAW DFT in VASP 6.6.1, as the difference of total energies with and without a core hole, corrected on a surface for the hole's periodic images. Each functional takes the same structure, which r²SCAN+rVV10 in our DFT code relaxed, mostly from a learned potential's proposal. Each element's binding energies are tied to one measured line, so the functionals' agreement on their size shows little, and it's their changes between members that test them. The runs have a frozen core, and on our test molecules r²SCAN's 2p shifts of Al, Si, P and S were on average 6 to 7% larger than all-electron PySCF's, by up to 0.6 eV, and some metals' were off by as large a share or more. A small shift whose initial- and final-state parts nearly cancel can be off by a larger one. A member with unlike atoms of an element gives the sort that its note names. Unless the quantity names an element, that atom can be of another element from one member to the next, as the one that binds comes first. Outside metals each face has its own zero, its vacuum level, so a change of binding energy between faces includes that of their potentials, and spectra wouldn't show it as it stands. Members can differ in their site and coverage, and their own records have the known errors."], "members": [{"member": "TiCl4", "note": "2p3/2 of surface Ni bonded to 5 Si, and to Cl and Ti of the species; its sort is unchecked against measurements", "r²SCAN": -0.97, "RPBE": -0.92, "PBEsol": -0.9}, {"member": "TiBr4", "note": "2p3/2 of surface Ni bonded to 5 Si, and to Ti of the species; its sort is unchecked against measurements", "r²SCAN": -0.28, "RPBE": -0.29, "PBEsol": -0.28}, {"member": "TiI4", "note": "2p3/2 of surface Ni bonded to 4 Si, and to I and Ti of the species; its sort is unchecked against measurements", "r²SCAN": -0.73, "RPBE": -0.71, "PBEsol": -0.69}], "agreement": {"margin": 0.1, "all methods": {"on_each_member's_sign": {"agree": 3, "disagree": 0}, "on_each_pair's_order": {"agree": 3, "disagree": 0}}, "RPBE against r²SCAN": {"on_each_member's_sign": {"agree": 3, "disagree": 0}, "on_each_pair's_order": {"agree": 3, "disagree": 0}, "mean_difference": 0.02, "mean_absolute_difference_as_percent_of_the_mean_size": 4.0, "mean_absolute_difference_in_changes_between_members_as_percent_of_their_mean_size": 8.7}, "PBEsol against r²SCAN": {"on_each_member's_sign": {"agree": 3, "disagree": 0}, "on_each_pair's_order": {"agree": 3, "disagree": 0}, "mean_difference": 0.0367, "mean_absolute_difference_as_percent_of_the_mean_size": 5.6, "mean_absolute_difference_in_changes_between_members_as_percent_of_their_mean_size": 10.1}}}]}